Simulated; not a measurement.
{"formula": "ZnBr2", "space_group": "I4_1/acd", "property": "point defect", "of": {"defect": "Nd on Zn's site"}, "method": {"name": "r²SCAN+rVV10 supercell at one k-point, searched from several starting structures in PBEsol, corrected for its size, and set against HSE06's band edges, with the 4f electrons of Nd held in the core, as many as Nd³⁺ has", "program": "VASP 6.6.1, with our DFT code for the band edges and the permittivity, and pydefect 0.10.1 for the correction", "known_error": "This sort of defect wasn't checked systematically, but donors' levels deeper than 0.1 eV were 0.4 eV from measured ones on average, and anion vacancies' 0.6 eV; any level at which the 4f shell of Nd gains or loses an electron is missing, and so is any charge that needs one; formation energies were 0.5 eV off for Schottky and Frenkel pairs, nearly all in halides, and a like calculation of neutral oxygen vacancies was 0.8 eV off."}, "notes": ["Charges from +1 to −1 were calculated, in a supercell of 48 atoms whose images lie 11.2 Å apart. There, at one mean-value k-point, away from Γ, VASP relaxed twelve defect structures with PBEsol, and then, with r²SCAN+rVV10, the best at each charge that the defect held. A relaxation stops, often at its first step in the second functional, once it is predicted to gain under 4 meV more in the first or 8 meV in the second, and that gain is counted. One that runs out of steps may have up to 50 meV left. The size correction (after Kumagai and Oba) uses a static permittivity of 4.9 to 5.4 by axis.", "The competing phases have Nd only as trivalent, so a real phase with another valence could raise the defect's least cost.", "The 4f electrons of Nd are held in the core, so any band edge, level or trapping that they would bring is left out.", "The remaining notes are on the crystal's structure and ground state.", "The gap of a halide in r²SCAN+rVV10 is typically 25 to 35% too narrow, by our tests."], "caution": "Some of these results are doubtful; see the notes after them.", "structure": {"origin_choice": 2, "cell": {"a": 11.204, "c": 21.837}, "sites": [["Zn", "32g", 0.1159, 0.1244, 0.3128], ["Br", "16d", 0, 0.25, 0.0042], ["Br", "16e", 0.2429, 0, 0.25], ["Br", "32g", 0.0082, -0.0015, 0.8755]], "relaxed_in": "r²SCAN+rVV10", "starting_structure": "a measured one from the Crystallography Open Database"}, "values": {"host_band_gap_eV": 4.51, "stable_charges": [1, 0, -1], "transition_levels": [{"charges": "+1/0", "above_valence_band_eV": 3.52, "below_conduction_band_eV": 0.99, "kind": "electron localised at the defect"}, {"charges": "0/-1", "above_valence_band_eV": null, "below_conduction_band_eV": null}], "formation_energy_with_fermi_level_at_valence_band_top_eV": {"+1": -1.06, "0": 2.47, "-1": 6.39}, "formation_energy_with_fermi_level_in_mid_gap_eV": 1.2, "growth_for_these_energies": {"favours_the_defect": "most", "chemical_potentials_from_elements_at_0_K_eV": {"Nd": -4.16, "Zn": 0.0}, "in_equilibrium_with": ["elemental Zn", "solid NdBr₃ from the Materials Project"]}, "unpaired_electrons_outside_4f_shells": {"+1": 0, "0": 1, "-1": 0}, "capture_of_a_carrier": {"charge_before": 0, "captures": "hole", "zero_phonon_line_eV": 3.52, "relaxation_energy_eV": 1.08, "mean_phonon_energy_meV": 17, "huang_rhys_factor": 62.0, "classical_barrier_to_nonradiative_capture_eV": 1.38, "emission_peak_if_radiative_eV": 2.44, "emission_width_at_300_K_eV": 0.57}}, "ground_state": {"method": "r²SCAN+rVV10", "program": "our DFT code", "energy_above_hull_meV_per_atom": 0, "magnetic_order": "none"}, "notes_on_the_results": {"notes": ["Aligned by the mean electrostatic potential, HSE06's valence-band top lies 0.48 eV below r²SCAN+rVV10's, and its conduction-band bottom 0.30 eV above r²SCAN+rVV10's, whose gap is 3.73 eV with the supercell's settings. Unless it is said below, a deep level stays put while those edges move, so its depth changes by that edge's shift.", "At the level (+1/0) the electron is localised on and around one Nd (one with 7 Br neighbours). Its energy is taken from the orbital that it fills, in the distorted cell with that orbital empty, since r²SCAN would spread it out, and moves with the conduction-band bottom from r²SCAN to HSE06. The level (0/−1) isn't settled, since if the localised electron comes out too deep, it comes out too near the conduction band. The crossing (+1/−1) doesn't depend on that, and lies 3.73 eV above the valence-band top.", "At a charge of +1, it has 6 Br at 2.77 to 3.35 Å, where Zn had 4 Br at 2.41 Å, and lies 1.4 Å off the site, and one Br atom has moved 0.8 Å towards the defect's site. At a charge of −1, it has 4 Br at 2.74 to 2.92 Å and 2 Zn at 3.09 to 3.18 Å, where Zn had 4 Br at 2.41 Å, and lies 0.3 Å off the site, and 2 Zn atoms have moved 0.7 to 0.8 Å towards the defect's site. At a charge of 0 the defect has the localised electron. 36% of its orbital is on one Nd, with 24% on one Zn and 31% in all on three Br nearby. The Nd's 7 bonds to Br, of 2.77 to 3.38 Å, change by between −0.02 and +0.18 Å. The Nd moves 0.28 Å relative to those neighbours. Of the atoms that hold it, one Nd and one Zn close from 3.46 to 2.92 Å.", "At a charge of 0 the defect can capture a hole from the valence-band top, which frees 3.52 eV. The atoms then move, by 7.3 amu^½ Å in mass-weighted distance, and give 1.08 eV to phonons, so the emission peaks at 2.44 eV. Of that relaxation, 0.16 eV is the correction for the cell's size, mostly for the ions' polarisation beyond it. The motion and its forces are only those within the cell. By the forces that set off that motion, the phonons' mean energy is 17 meV, and so the Huang–Rhys factor is 62. That makes the band 0.32 eV wide at half its height in the cold, and 0.57 eV at 300 K. The two states' parabolas cross 1.4 eV up, which is the classical barrier to capture without light. Any error in HSE06's gap passes into these energies. Stiff modes rule the phonons' mean energy, so the Huang–Rhys factor is a lower bound. This isn't the light of a transition within Nd's own d or f shells, which wasn't calculated. The hole is taken from its band's edge, though by this method it first traps itself in this crystal, by 0.34 eV, which would lower the zero-phonon line by as much. In our tests in GaN, this method's emission peaks were 0.15 to 0.9 eV too low.", "These numbers aren't settled, and are only for information. Counted from the valence-band top, the runs put the level (0/−1) at 3.93 eV.", "Br₂ is taken as no richer than at 1000 K and 1 bar, and all else is at 0 K. With the Fermi level less than 1.06 eV above the valence-band top its energy is below zero, so it would form until it had pushed the Fermi level back. The supercell's shape and volume were held, and the strain around this Nd reaches its images, so the formation energies may be too high or too low.", "The charge 0 is stable by only 0.20 eV, which is within this method's error, so it may not be stable at all. Only the nearest neighbours are listed, so longer bonds may be left out. HSE06 often makes so wide a gap too narrow, by a few tenths of an eV or, in the widest, by over 2 eV, so levels may lie further from one edge or both than is given, and one just inside the true gap may be missed. The edges' error also passes into the formation energies of charged states, and of those with a shallow or localised carrier.", "Another form of this crystal is 1 meV per atom lower, so this one may be unstable to a distortion that this supercell can't hold."]}, "run_times": {"this_property": ["Our DFT code, r²SCAN single point (48 atoms, 2×2×2 k-mesh): 24 s on 4 vCPUs (AMD EPYC).", "Our DFT code, r²SCAN single point (48 atoms, 32 k-points): 14 s on 16 vCPUs (AMD EPYC).", "Our DFT code, r²SCAN single point with band energies, 3 runs (48 atoms): from 7 s (2×2×2 k-mesh, bands at 3 k-points) to 24 s (2×2×2 k-mesh, bands at 20 k-points) on 16 vCPUs (AMD EPYC), summing to 40 s.", "Our DFT code, HSE06 single point (48 atoms, 9 k-points): 2.9 min on 32 vCPUs (Intel Xeon).", "Our DFT code, r²SCAN DFPT Γ-point phonons, permittivity and Born charges with their ground state (48 atoms, 2×2×2 k-mesh, further k-points of its own for the field's response): 82 s on 16 vCPUs (AMD EPYC).", "pydefect, finite-size charge corrections, 19 runs: 2 to 4 s each on 4 vCPUs, summing to 44 s.", "Its runs, timed or not, include those on the perfect crystal, and any on an element, but not those behind its hull of competing phases."]}}